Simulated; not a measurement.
{"formula": "Hf3ZrO8", "space_group": "P-1", "property": "point defect", "of": {"defect": "O vacancy", "site": ["O", "2i", 0.4289, 0.3458, 0.8335]}, "method": {"name": "DD-RSH-CAM supercell at one k-point, with the atoms held where r²SCAN left them after a search in PBEsol, and corrected for its size", "program": "VASP 6.6.1, with our DFT code for the band gap and the permittivities, and pydefect 0.10.1 for the correction", "known_error": "Seven anion vacancies' levels were 0.2 eV from measured ones on average."}, "notes": ["VASP then ran DD-RSH-CAM on three of the defect's structures and on the perfect cell, with the atoms held. Those are the states that were stable in r²SCAN or might become so, and the hybrid hasn't tested any other charge. The valence-band top is the perfect cell's highest level, moved by r²SCAN's step from its k-point to the true top, and the gap of 6.6 eV is DD-RSH-CAM's by our DFT code. These values leave out spin–orbit coupling, which hardly changes the ground state's gap. DD-RSH-CAM's share of exact exchange falls from 100% at short range to 22% at long range, which is the inverse of the crystal's electronic permittivity, and is half way between at 0.3 Å. Where a band edge is made of d levels whose shell isn't full, DD-RSH-CAM's gap can be far too wide: by 1 to 3 eV in the monoxides from MnO to NiO (Liu et al., 2020, J. Phys.: Condens. Matter 32, 015502). In our tests it is 0.7 eV too wide in TiO₂, whose shell is empty, and in LiCoO₂, whose cobalt has no moment, it is 6.5 eV where HSE06 gives 4.2.", "The remaining notes are on the crystal's structure and ground state.", "The gap in r²SCAN is typically 20 to 30% too narrow, by our tests."], "caution": "Some of these results are doubtful; see the notes after them.", "structure": {"cell": {"a": 5.124, "b": 5.304, "c": 10.385, "alpha": 89.94, "beta": 89.92, "gamma": 80.54}, "sites": [["Hf", "2i", 0.2232, 0.2082, 0.4791], ["Hf", "2i", 0.2236, 0.2084, 0.9794], ["Hf", "2i", 0.2244, 0.7089, 0.7712], ["Zr", "2i", 0.224, 0.7088, 0.2711], ["O", "2i", 0.0497, 0.9791, 0.1281], ["O", "2i", 0.0504, 0.4769, 0.1206], ["O", "2i", 0.0526, 0.9777, 0.6284], ["O", "2i", 0.0536, 0.4797, 0.6207], ["O", "2i", 0.4289, 0.3458, 0.8335], ["O", "2i", 0.4303, 0.342, 0.3333], ["O", "2i", 0.4306, 0.844, 0.4175], ["O", "2i", 0.4314, 0.8451, 0.9164]], "relaxed_in": "r²SCAN", "starting_structure": "an ordered model of a disordered alloy, made by putting other elements into a structure from the Materials Project or the Crystallography Open Database and relaxing it with the learned potential PET-OMat"}, "values": {"host_band_gap_eV": 6.58, "stable_charges": [2, 1, 0], "further_charges_may_be_stable": true, "transition_levels": [{"charges": "+2/+1", "above_valence_band_eV": 4.25, "below_conduction_band_eV": 2.33}, {"charges": "+1/0", "above_valence_band_eV": 4.81, "below_conduction_band_eV": 1.77}]}, "ground_state": {"method": "r²SCAN", "program": "our DFT code", "energy_above_hull_meV_per_atom": 0, "magnetic_order": "none"}, "notes_on_the_results": {"notes": ["Charges from +2 to 0 were calculated, in a supercell of 96 atoms whose images lie 10.6 Å apart. There, at one mean-value k-point, away from Γ, VASP relaxed eight defect structures with PBEsol, and then, with r²SCAN, the best at each charge that the defect held. A relaxation stops, often at its first step in the second functional, once it is predicted to gain under 4 meV more in the first or 8 meV in the second, and that gain is counted. One that runs out of steps may have up to 50 meV left. The size correction (after Kumagai and Oba) uses a static permittivity of 15 to 21 by axis. Of three sites it is on the one that is lowest at a charge of +2, by 0.61 and 0.68 eV in PBEsol. Its other charges were started only there, and on another site its levels may differ. Of the eight sites that O has, only three were calculated.", "As the Fermi level rises through the gap, the defect's charge goes from +2 to +1, then 0. (+2/+1) lies 4.25 eV above the valence-band top and 2.33 eV below the conduction-band bottom. (+1/0) lies 4.81 eV above the valence-band top and 1.77 eV below the conduction-band bottom. No negative state was found to be stable in the gap.", "Counting from the valence-band top, the study from r²SCAN's energies, in HSE06's gap of 5.5 eV, has (+2/+1) at 3.47 eV; (+1/0) at 4.05 eV. That puts (+2/+1) 2.04 eV and (+1/0) 1.46 eV below HSE06's conduction-band bottom.", "At a charge of +2, its 2 nearest Hf (at first 2.04 to 2.14 Å away) move about 0.2 Å outwards, and its nearest Zr (at first 2.06 Å away) moves about 0.25 Å outwards. At a charge of +1, with one unpaired electron and 76% of the atoms' spin on one Zr and two Hf, its 2 nearest Hf (at first 2.04 to 2.14 Å away) move about 0.1 Å outwards, and its nearest Zr (at first 2.06 Å away) moves about 0.1 Å outwards. At a charge of 0, its 2 nearest Hf (at first 2.04 to 2.14 Å away) move by under 0.05 Å on average, and its nearest Zr (at first 2.06 Å away) moves by under 0.05 Å on average.", "No run was made at a negative charge, since the search stops where PBEsol shows no level of the defect's own for more electrons, so such a state isn't ruled out."]}, "run_times": {"this_property": ["Our DFT code, r²SCAN DFPT permittivity and Born charges with their ground state (24 atoms, 40 k-points, further k-points of its own for the field's response): 30 s on 16 vCPUs (AMD EPYC).", "Our DFT code, RPA@r²SCAN dielectric matrix at one q-point with its ground state (24 atoms, 4 k-points, 1,162 empty bands, 150 eV screening cutoff): 43 s on 16 vCPUs (AMD EPYC).", "Our DFT code, DD-RSH-CAM single point (24 atoms, 18 k-points): 2.0 min on 16 vCPUs (AMD EPYC).", "Our DFT code, DD-RSH-CAM's screened stand-in single point with band energies (24 atoms, 18 k-points, bands at 2 k-points): 2.7 min on 16 vCPUs (AMD EPYC).", "Our DFT code, r²SCAN single point (24 atoms, 40 k-points): 18 s on 4 vCPUs (AMD EPYC).", "Our DFT code, HSE06 single point with band energies (24 atoms, 18 k-points, bands at 2 k-points): 1.8 min on 16 vCPUs (AMD EPYC).", "Our DFT code, r²SCAN single point with band energies (24 atoms, 72 k-points, bands at 4 k-points): 12 s on 16 vCPUs (AMD EPYC).", "Our DFT code, r²SCAN DFPT Γ-point phonons, permittivity and Born charges with their ground state (24 atoms, 40 k-points, further k-points of its own for the field's response): 94 s on 16 vCPUs (AMD EPYC).", "pydefect, finite-size charge corrections, 10 runs: 2 to 3 s each on 4 vCPUs (AMD EPYC), summing to 26 s.", "Its runs, timed or not, include those on the perfect crystal, and the semilocal search for the defect's structures."]}}